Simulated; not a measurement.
{"formula": "W2NiP3", "space_group": "C2/m", "property": "vacancy", "of": {"defect": "W vacancy", "charge": 0}, "method": {"name": "r²SCAN supercell, relaxed in a fixed cell", "program": "dft", "known_error": "In 25 pure metals the vacancy's energy was 0.3 eV from the measured one on average and up to 1.1 eV off; no alloy or metallic compound was checked, and of magnetic compounds only two oxides, whose O vacancies were 0.3 and 0.9 eV too high."}, "notes": ["An element's sites are numbered in the order in which the structure lists them.", "The values leave out spin–orbit coupling."], "values": {"formation_energy_with_its_atom_put_in_its_element_eV": null, "element_as": null, "change_of_net_moment_muB": null}, "structure": {"cell": {"a": 12.579, "b": 3.268, "c": 8.471, "beta": 105.17}, "sites": [["W", "4i", 0.1747, 0, 0.8753], ["W", "4i", 0.3226, 0, 0.6314], ["Ni", "2a", 0, 0, 0], ["Ni", "2d", 0, 0.5, 0.5], ["P", "4i", 0.0193, 0, 0.3102], ["P", "4i", 0.3185, 0, 0.3448], ["P", "4i", 0.3746, 0, 0.9368]], "relaxed_in": "r²SCAN", "starting_structure": "a calculated one from the Materials Project"}, "ground_state": {"method": "r²SCAN", "program": "dft", "energy_above_hull_meV_per_atom": 45, "magnetic_order": "none"}, "notes_on_the_results": {"notes": ["Its energy isn't settled. The crystal itself has a lower form, into which the defect lets it relax. With the atom put back, the supercell of 72 atoms relaxes to 9 meV per atom under the crystal, or 0.64 eV in all. There Ni has moved furthest, by 0.47 Å, and to within 0.1 Å the space group is C2/m. In a metal, so small a gain may come from the sampling of k-points. In a supercell of 72 atoms that repeats every 9.8 Å, the calculation gave 1.44 eV for the vacancy on W1, against bcc W (space group Im-3m). The vacancy is set against the supercell relaxed without it, which lies 0.64 eV under the undistorted crystal. A lone vacancy's energy in this crystal may be very different, so nothing here counts as a value. A learned potential (PET-OMat) gave DFT its first guess."]}, "run_times": {"this_property": ["The learned potential PET-OMat, relaxations of a supercell with a vacancy (71 atoms, 2 defect positions): 87 s on 16 vCPUs (AMD EPYC).", "r²SCAN relaxation in a fixed cell, 5 runs (18 k-points): from 73 s (72 atoms, 7 steps) to 2.3 min (71 atoms, 10 steps) on 16 vCPUs (AMD EPYC), summing to 8.7 min.", "r²SCAN single point, 14 runs: from 29 s (71 atoms, 18 k-points) to 2.8 min (71 atoms, 144 k-points) on 16 vCPUs (AMD EPYC), summing to 20 min.", "r²SCAN single point (12 atoms, 108 k-points): 11 s on 4 vCPUs (AMD EPYC).", "Together these used 7.9 vCPU-hours.", "Its runs, timed or not, include those on the perfect crystal, but not any shared ones behind its element's energy."]}}